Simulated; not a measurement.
{"formula": "La4SiAs2", "space_group": "I-42d", "property": "relaxed structure and formation energy", "method": {"name": "r²SCAN+rVV10", "program": "dft"}, "notes": ["A learned potential took the relaxation's first steps, and DFT finished it. No distortion of lower symmetry was looked for, except any that an order of spins or orbitals brings, so the crystal may be unstable against one.", "The hull is built from a list of measured and predicted phases of these elements, in the same method. Most of those were relaxed by a learned potential and then loosely by DFT, which in a few left the potential's cell as it was.", "The states at the Fermi level are averaged over about 0.1 eV.", "Our list of phases has no other structure of this formula, so none was compared."], "values": {"formation_energy_eV_per_atom": -1.297, "energy_above_hull_meV_per_atom": 13, "cohesive_energy_eV_per_atom": 5.28, "band_gap_eV": 0.0, "states_at_fermi_level_per_eV_per_atom": 1.03, "unenhanced_sommerfeld_coefficient_mJ_per_K2_per_mol_of_atoms": 2.42, "density_g_per_cm3": 6.22, "volume_Å3_per_atom": 27.98, "magnetic_order": "none", "dimensions_of_bonding": 3, "is_polar": false, "nearest_neighbours_Å": {"La–As": 3.03, "La–Si": 3.03}, "neighbours": {"La": "2 Si at 3.03 and 3.34 Å, 4 As (1 at 3.03, 1 at 3.06 and 2 at 3.36 Å) and 5 La at 3.56 to 3.99 Å", "Si": "8 La (4 at 3.03 and 4 at 3.34 Å)", "As": "8 La (2 at 3.03, 2 at 3.06 and 4 at 3.36 Å)"}, "lowest_mixture_of_other_formulas": [{"formula": "LaAs", "space_group": "Fm-3m", "share_of_atoms": 0.571, "formation_energy_eV_per_atom": -1.834, "structure_is_from": "the Materials Project"}, {"formula": "La5Si3", "space_group": "I4/mcm", "share_of_atoms": 0.381, "formation_energy_eV_per_atom": -0.685, "structure_is_from": "the Materials Project"}, {"formula": "La", "share_of_atoms": 0.048}], "energy_above_that_mixture_meV_per_atom": 13}, "structure": {"cell": {"a": 9.215, "c": 9.225}, "sites": [["La", "16e", 0.0662, 0.1828, 0.3056], ["Si", "4a", 0, 0, 0], ["As", "8d", 0.3753, 0.25, 0.125]], "relaxed_in": "r²SCAN+rVV10", "before_relaxation": {"source": "a guess, made by putting other elements into another crystal's structure, and relaxing or resizing it with learned potentials", "space_group": "I-42d", "cell": {"a": 9.201, "c": 9.221}, "sites": [["La", "16e", 0.0656, 0.1835, 0.3063], ["Si", "4a", 0, 0, 0], ["As", "8d", 0.3738, 0.25, 0.125]]}}, "notes_on_the_results": {"notes": ["Through its 4 As, La shares a face with 1 La, edges with 5 La, and corners with 15 La (La–As–La 64 to 160°). That count leaves out Si.", "The formation energy is relative to double hcp La, diamond Si and grey As.", "The relaxed crystal is itself among the listed phases, one built by analogy with a form of La₄GeAs₂.", "No lower state came from starting with parallel or opposed spins."], "on_the_method": {"known_error": "On compounds with a large volume per atom in our tests, it missed measured formation enthalpies by 0.06 eV per atom and volumes by 1.7% on average. Its competing phases and elements may have used any of our builds. Put on one zero, their energies agreed within 0.13 meV per atom in nine of ten, but about one magnetic run in fifty ended in another state."}}, "run_times": {"relaxation_and_ground_state": ["The learned potential PET-MAD, first guess at the structure, which DFT may not use (14 atoms): 12 s on 4 vCPUs (Intel Xeon).", "r²SCAN+rVV10 single point, 2 runs (14 atoms): 18 s (5×5×5 k-mesh, light settings) and 47 s (3×3×3 k-mesh, spin-polarised) on 4 vCPUs (AMD EPYC).", "r²SCAN+rVV10 single point, 14 runs (14 atoms): from 12 s to 35 s (both of those: 5×5×5 k-mesh, spin-polarised, light settings) on 16 vCPUs (AMD EPYC), summing to 4.8 min.", "r²SCAN+rVV10 relaxation (14 atoms, 5×5×5 k-mesh, 4 steps): 16 s on 16 vCPUs (AMD EPYC).", "r²SCAN+rVV10 single point with band energies (14 atoms, 5×5×5 k-mesh, bands at 71 k-points): 26 s on 16 vCPUs (AMD EPYC).", "Together these used 94 vCPU-minutes."]}}